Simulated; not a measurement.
{"formula": "Rh2Te3", "space_group": "R-3c", "property": "band gap", "method": {"name": "HSE06, without phonons or spin–orbit coupling, but for the values that name the coupling", "program": "dft", "known_error": "In our tests HSE06 closed several narrow gaps, of up to 0.3 eV, and an optical one of 0.75 eV. A zero can also be false where the real crystal has a lower symmetry."}, "notes": ["The calculation keeps the crystal's symmetry, so it could miss a gap that needs orbitals or charges to order, or atoms to pair."], "values": {"band_gap_eV": 0.0, "band_gap_with_spin_orbit_eV": 0.0}, "structure": {"cell": {"a": 6.778, "c": 17.481}, "sites": [["Rh", "12c", 0, 0, 0.1489], ["Te", "18e", 0.3021, 0, 0.25]], "relaxed_in": "r²SCAN", "starting_structure": "a calculated one, made by putting other elements into a structure from the Materials Project or the Crystallography Open Database and relaxing it with the learned potential PET-OMat"}, "ground_state": {"method": "r²SCAN", "program": "dft", "energy_above_hull_meV_per_atom": 11, "band_gap_eV": 0.0, "band_gap_with_spin_orbit_eV": 0.0, "magnetic_order": "none"}, "notes_on_the_results": {"notes": ["When HSE06 is made self-consistent with spin–orbit coupling, there is still no gap.", "The remaining notes are on the crystal's structure and ground state.", "Another structure of this formula, one built by analogy with a form of Rh₂Se₃, in space group Pbcn, lies 9 meV per atom below the crystal."]}, "run_times": {"this_property": ["HSE06 single point with band energies (10 atoms, 4×4×4 k-mesh, bands at 3 k-points): 38 s on 16 vCPUs (AMD EPYC).", "HSE06 single point (10 atoms, 4×4×4 k-mesh): 18 s on 16 vCPUs (AMD EPYC).", "r²SCAN+SOC single point with band energies (10 atoms, 5×5×5 k-mesh, with a search for the band edges over many further k-points): 20 s on 16 vCPUs (AMD EPYC).", "HSE06+SOC single point with band energies (10 atoms, 4×4×4 k-mesh, bands at 1 k-point): 2.5 min on 32 vCPUs (AMD EPYC).", "Together these used 99 vCPU-minutes."]}}